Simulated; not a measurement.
{"formula": "RbHgPuS3", "space_group": "Cmcm", "property": "band gap", "method": {"name": "HSE06, without phonons or spin–orbit coupling", "program": "dft", "known_error": "We have no test on such magnets, and in our tests on four magnetic dioxides of actinides HSE06 missed the measured gap by 0.3 eV on average."}, "notes": ["Spin–orbit coupling, which is left out, splits a partly filled f shell, and may change this gap markedly.", "The remaining notes are on the crystal's structure and ground state.", "A partly filled 5f shell has several states in r²SCAN, and a calculation can end in one that is up to 0.1 eV per atom above the lowest, with another gap and another ranking of the magnetic orders.", "r²SCAN puts the filled 5f levels of plutonium too high and the empty ones too low, so the real gap may be much wider than r²SCAN's.", "r²SCAN+rVV10 can choose the wrong magnetic order, or give one to a crystal that really has none."], "caution": "The crystal's structure or ground state is in some doubt; see the notes after the results.", "values": {"band_gap_eV": 1.95, "gap_type": "direct", "valence_top_at": "Γ", "conduction_bottom_at": "Γ", "least_direct_gap_eV": 1.95, "band_gap_with_spin_orbit_eV": null}, "structure": {"cell": {"a": 4.182, "b": 14.535, "c": 10.798}, "sites": [["Rb", "4c", 0, 0.2619, 0.25], ["Hg", "4c", 0, 0.5522, 0.25], ["Pu", "4a", 0, 0, 0], ["S", "4c", 0, 0.9383, 0.25], ["S", "8f", 0, 0.3734, 0.545]], "relaxed_in": "r²SCAN+rVV10", "starting_structure": "a calculated one from the Alexandria database"}, "ground_state": {"method": "r²SCAN+rVV10", "program": "dft", "energy_above_hull_meV_per_atom": 14, "band_gap_eV": 0.63, "band_gap_with_spin_orbit_eV": 0.62, "magnetic_order": "ferromagnetic", "kind_of_order_is_decided_in_this_method": false}, "notes_on_the_results": {"notes": ["Both edges belong to the majority spin.", "HSE06 with spin–orbit coupling isn't set up here for magnets. The change that the coupling makes in r²SCAN+rVV10 would leave a gap of 1.94 eV, but what it does to this partly filled shell there needn't hold in HSE06.", "The remaining notes are on the crystal's structure and ground state.", "The ground state's moments on plutonium are the spins alone, without the orbital moments that spin–orbit coupling brings. The real moments on plutonium, and their order, may be quite different, or they may vanish.", "The magnetic order is undecided, since the lowest states are too close to rank with confidence."]}, "run_times": {"this_property": ["HSE06 single point with band energies, 2 runs (12 atoms, 24 k-points, bands at 4 k-points, spin-polarised): 2.7 to 3.2 min each on 16 vCPUs.", "PBEsol+U single point, 2 runs (12 atoms, 10 k-points, spin-polarised): 7 to 35 s each on 4 vCPUs.", "PBEsol+U search for the lowest filling of the orbitals (12 atoms, 10 k-points, spin-polarised, light settings): 89 s on 4 vCPUs (Intel Xeon).", "Together these used 1.7 vCPU-hours."]}}